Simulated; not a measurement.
{"formula": "ZnCr3(SO4)6", "space_group": "R3", "property": "surface energy and work function", "of": {"face": "(1 0 -1 1)", "terminations": ["O (out of SO), with Zn at 0.63 Å, O at 0.83 Å, S (out of SO) at 1.36 Å and O at 1.47 Å beneath it as cut", "O (out of SO), with S (out of SO) at 1.41 Å and 2 O at 1.67 Å beneath it as cut"]}, "method": {"name": "r²SCAN on a slab", "program": "dft", "known_error": "In our r²SCAN tests on four faces of Fe and Ni, work functions were 0.25 to 1.0 eV too low, and Fe's mean surface energy matched measurement; other magnets' are untested."}, "notes": ["The slab was started in the crystal's magnetic order, and no other was tried at the face.", "The surface stress is rough: in our test on one face of a metal, it went from 0.8 to 1.9 N/m with the mesh and the thickness.", "The moments are sizes, for each element's outermost atoms, however deep those lie. Each is within a sphere whose radius is about 0.4 of its atom's shortest bond, so a change in that bond at the face changes the value by that alone.", "The cut isn't flat, but goes round some atoms.", "The cut breaks 4.8 Cr–O (1.95 to 1.96 Å) and 4.8 Zn–O (2.06 to 2.07 Å) bonds per nm², for the two new faces together.", "The slab's two sides differ, so its energy and stress are their means, and any pair of numbers is in the order of the terminations.", "The slab's atoms weren't shaken in DFT, so any distortion that orders the orbitals at the face may have been missed. In our tests with a U on six faces whose ions have a choice of orbitals, shaking lowered two surface energies, by 12 and 23%.", "The slab is bare and stoichiometric. A learned potential (PET-OMat) chose its cut and starting positions, from which r²SCAN relaxed it, with its middle held. A reconstruction may have been missed, and no other thickness was tried.", "The remaining notes are on the crystal's structure and ground state.", "Without a U, r²SCAN can turn an insulating oxide or halide with moments into a metal.", "r²SCAN can give a metal moments that are too large, or that the real one lacks, and can choose the wrong order."], "caution": "Some of these results are doubtful; see the notes after them.", "values": {"mean_surface_energy_J_per_m2": 0.65, "work_function_eV": [7.83, 8.39], "mean_tensile_surface_stress_averaged_over_directions_N_per_m": -0.3, "outer_atoms_move_out_from_slab_middle_A": [{"O": 0.06}, {"O": -0.31}], "moment_within_spheres_of_topmost_atoms_μB": [{"Cr": 2.19}, {"Cr": 1.64}], "their_moment_within_spheres_in_the_crystal_μB": [{"Cr": 2.16}, {"Cr": 2.35}]}, "structure": {"cell": {"a": 8.151, "c": 22.067}, "sites": [["Zn", "3a", 0, 0, -0.002], ["Cr", "3a", 0, 0, 0.2072], ["Cr", "3a", 0, 0, 0.4945], ["Cr", "3a", 0, 0, 0.7009], ["S", "9b", 0.0013, 0.7103, 0.1007], ["S", "9b", 0.0534, 0.3782, 0.2681], ["O", "9b", 0.0459, 0.8318, 0.4442], ["O", "9b", 0.084, 0.8593, 0.751], ["O", "9b", 0.0872, 0.8525, 0.0535], ["O", "9b", 0.1425, 0.6863, 0.8251], ["O", "9b", 0.1503, 0.4622, 0.2103], ["O", "9b", 0.1616, 0.4673, 0.9299], ["O", "9b", 0.1853, 0.4255, 0.6132], ["O", "9b", 0.1982, 0.4437, 0.3175]], "relaxed_in": "r²SCAN", "starting_structure": "a calculated one from the Materials Project", "slab": {"atoms": 68, "thickness_A": 13.4, "surface_cell": {"a": 8.15, "b": 8.73, "gamma": 117.8}}}, "ground_state": {"method": "r²SCAN", "program": "dft", "energy_above_hull_meV_per_atom": 12, "magnetic_order": "ferromagnetic"}, "notes_on_the_results": {"notes": ["Relaxing moves O atoms by up to 1.3 Å, so the values are of a face that has rearranged, and may no longer end as it was cut.", "In r²SCAN+U (U = 1 eV on Cr) the crystal is a metal. Here it's relaxed and cut without the U, which our slabs keep only for closed shells, or for magnets with a clear gap. The slab's d or f electrons may still have settled in other orbitals than the crystal's, which isn't checked directly.", "The remaining notes are on the crystal's structure and ground state.", "The ground state's Fermi level lies about 0.1 eV below a gap of about 2.5 eV, with 1 hole between them for every 34 atoms. A functional without exact exchange, or a high symmetry, can spread out a carrier that the real crystal traps."]}, "run_times": {"this_property": ["The learned potential PET-OMat, first guess at the structure, which DFT may not use (34 atoms): 13 s on 4 vCPUs (AMD EPYC).", "The learned potential PET-OMat, screening and relaxations of candidate slabs, 4 runs: from 2.6 min (at most 96 atoms, 1 face) to 16 min (at most 200 atoms, 10 faces) on 16 vCPUs (AMD EPYC), summing to 26 min.", "r²SCAN relaxation in a fixed cell, 3 runs (68 atoms, 25 k-points, spin-polarised, cell with vacuum): from 2.0 min (9 steps) to 6.0 min (13 steps) on 16 vCPUs (AMD EPYC), summing to 11 min.", "r²SCAN single point, 6 runs (spin-polarised): from 60 s (68 atoms, 49 k-points, cell with vacuum) to 4.4 min (34 atoms, 441 k-points) on 16 vCPUs (AMD EPYC), summing to 19 min.", "Together these used 15 vCPU-hours.", "These runs were for 3 cuts of its faces together."]}}